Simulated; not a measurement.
{"formula": "La3Ru2Si4", "space_group": "C2/m", "property": "Bader charges", "method": {"name": "r²SCAN, with Bader's analysis of the density", "program": "our DFT code", "known_error": "In our tests on over 100 crystals, our DFT code's and VASP's mean charges of an element differed by 0.01 e in the median, and by about 0.3 e at most, in perchlorates, where our DFT code's match a calculation with all the electrons."}, "notes": ["Sites are numbered by element in the order of the structure's list, and are given only where an element's atoms differ by 0.05 e or more.", "A Bader charge is not an oxidation state: in a salt it's usually smaller, and in an alloy it also counts how the atoms share the space.", "Our own script averages the atoms' charges, and gives any maximum of the density on a bond between two like atoms of a non-metal or metalloid to those atoms.", "Electrons between the atoms, as in an electride, count as an atom's unless the density has a maximum there."], "values": {"mean_charges_e": {"La": 1.41, "Ru": -1.18, "Si": -0.47}, "charges_of_unlike_sites_e": {"Si1": -0.17, "Si2": -0.76}, "mean_basin_volumes_Å3": {"La": 22.3, "Ru": 21.7, "Si": 20.5}}, "structure": {"cell": {"a": 11.601, "b": 4.202, "c": 8.317, "beta": 108.47}, "sites": [["La", "2a", 0, 0, 0], ["La", "4i", 0.3947, 0, 0.3108], ["Ru", "4i", 0.3012, 0, 0.6432], ["Si", "4i", 0.1217, 0, 0.3982], ["Si", "4i", 0.2768, 0, 0.9215]], "relaxed_in": "r²SCAN", "starting_structure": "a calculated one from the Alexandria database"}, "ground_state": {"method": "r²SCAN", "program": "our DFT code", "energy_above_hull_meV_per_atom": 83, "magnetic_order": "none"}, "run_times": {"this_property": ["Our DFT code, r²SCAN single point with Bader charges (9 atoms, 480 k-points): 14 s on 16 vCPUs (AMD EPYC)."]}}